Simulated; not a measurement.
{"formula": "Sr2MnAlTe5", "space_group": "Cmc2_1", "property": "magnetic moments under pressure", "method": {"name": "r²SCAN+rVV10, from cells of slightly less and more volume with the shape and atoms relaxed, at 0 K", "program": "dft", "known_error": "In our tests of r²SCAN on three strongly magnetic metals, the net moment's fall with pressure was within 12% of the measured one in two of them, but three times too small in YFe₂, and in 29 crystals whose d ln m/d ln V was 1 or more, another meta-GGA found no magnetic order in half, and typically differed by a factor of two in the rest."}, "notes": ["The values leave out spin–orbit coupling.", "The remaining notes are on the crystal's structure and ground state.", "r²SCAN+rVV10 can give a metal moments that are too large, or that the real one lacks, and can choose the wrong order."], "caution": "Some of these results are doubtful; see the notes after them.", "values": {"log_moment_slope_with_log_volume": null, "hydrostatic_bulk_modulus_GPa": null}, "structure": {"cell": {"a": 4.263, "b": 20.114, "c": 13.399}, "sites": [["Sr", "4a", 0, 0.1081, 0], ["Sr", "4a", 0, 0.1199, 0.3616], ["Mn", "4a", 0, 0.2274, 0.6272], ["Al", "4a", 0, 0.4278, 0.2135], ["Te", "4a", 0, 0.0503, 0.6025], ["Te", "4a", 0, 0.2754, 0.9898], ["Te", "4a", 0, 0.2999, 0.2595], ["Te", "4a", 0, 0.3609, 0.675], ["Te", "4a", 0, 0.4898, 0.3808]], "relaxed_in": "r²SCAN+rVV10", "starting_structure": "a calculated one from the Alexandria database"}, "ground_state": {"method": "r²SCAN+rVV10", "program": "dft", "energy_above_hull_meV_per_atom": 73, "magnetic_order": "ferromagnetic", "kind_of_order_is_decided_in_this_method": false}, "notes_on_the_results": {"notes": ["Under pressure the cell's shape doesn't follow smoothly, so the numbers that follow may be far off, and don't count as results. With 2% less and more volume (steps of 0.02 in ln V), and the shape and atoms relaxed, in the same magnetic order, the pressure changes by +0.42 and −0.56 GPa, which is a bulk modulus of 24.3 GPa. Each 1% of volume changes a by 0.13%, b by 0.58% and c by 0.28%. The integral of the spin density's size, which is 0.57 μB per atom, changes by −1.28% when squeezed and by +0.76% when stretched, so d ln m/d ln V is 0.51. The net moment changes by −0.002 and +0.003 μB per formula unit.", "The remaining notes are on the crystal's structure and ground state.", "The magnetic order is undecided, since the lowest states are too close to rank with confidence."]}, "run_times": {"this_property": ["r²SCAN+rVV10 relaxation in a fixed cell, 8 runs (18 atoms, 160 k-points, spin-polarised): from 63 s (3 steps) to 4.7 min (6 steps) on 16 vCPUs, summing to 19 min."]}}